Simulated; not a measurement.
{"formula": "SrGa2O4", "space_group": "P2_1/c", "property": "Seebeck coefficient against doping and temperature", "of": {"carriers": "holes"}, "method": {"name": "Boltzmann equation at a constant relaxation time, on HSE06's bands with spin–orbit coupling, as our own script fitted them to its levels and r²SCAN's", "program": "The DFT code and BoltzTraP2 26.3.1", "known_error": "In our only tests with gaps over 1 eV in r²SCAN, on three oxides and TiCoSb, whose gaps reach 2.2 eV, it fell short of all 14 measured coefficients, typically by a third. Our checks add no k-points between the lines that a note describes, so a value can occasionally be off by several times what they show, above all where many bands cross near an edge, as in a supercell."}, "notes": ["Each mass is that of one parabolic band with as many holes and the same conductivity or Seebeck coefficient.", "The values without an axis are for grains of all orientations side by side. In so low a symmetry the axes are the conductivity's principal ones, which are found anew at each doping and temperature.", "While one sign of carrier conducts, the coefficient depends on how the relaxation time changes with energy, and not on its length. The second set of values has scattering in proportion to the density of states, which in doped crystals missed measurements by more, nearly always falling short, and sometimes had the wrong sign.", "The highest power factor is sought among the dopings of 10¹⁷ to 10²¹ per cm³ that give the coefficient the carriers' own sign, and leave the Fermi level within 0.5 eV of the gap.", "Doping only moves the Fermi level in the static crystal's bands, which is crude at 10²¹ per cm³. Phonon drag and polarons are left out, and whether the crystal can be so doped or so heated isn't calculated.", "The remaining notes are on the crystal's structure and ground state.", "The gap in r²SCAN is typically 20 to 30% too narrow, by our tests."], "caution": "Some of these results are doubtful; see the notes after them.", "values": {"net_doping_per_cm3": [1e+18, 1e+19, 1e+20, 1e+21], "seebeck_coefficient_microvolt_per_K": {"300 K": [740, 542, 342, 130], "600 K": [744, 546, 346, 133], "900 K": [772, 574, 375, 173]}, "seebeck_coefficient_with_scattering_by_density_of_states_microvolt_per_K": {"300 K": [740, 541, 342, 139], "600 K": [754, 555, 356, 146], "900 K": [789, 591, 392, 194]}, "seebeck_coefficient_by_axis_microvolt_per_K": {"best conducting": {"300 K": [752, 554, 354, 140], "600 K": [750, 551, 352, 138], "900 K": [778, 580, 381, 180]}, "second": {"300 K": [727, 528, 329, 116], "600 K": [735, 537, 337, 123], "900 K": [754, 556, 357, 151]}, "third": {"300 K": [744, 545, 345, 134], "600 K": [749, 551, 351, 139], "900 K": [792, 594, 396, 201]}}, "conductivity_over_relaxation_time_1e18_per_ohm_m_s": {"300 K": [0.00058, 0.0058, 0.057, 0.48], "600 K": [0.00032, 0.0032, 0.032, 0.27], "900 K": [0.00023, 0.0023, 0.023, 0.2]}, "conductivity_over_relaxation_time_by_axis_1e18_per_ohm_m_s": {"best conducting": {"300 K": [0.00074, 0.0074, 0.073, 0.65], "600 K": [0.00043, 0.0043, 0.043, 0.37], "900 K": [0.00032, 0.0032, 0.032, 0.28]}, "second": {"300 K": [0.00073, 0.0072, 0.071, 0.56], "600 K": [0.00037, 0.0037, 0.036, 0.29], "900 K": [0.00025, 0.0025, 0.025, 0.21]}, "third": {"300 K": [0.00028, 0.0028, 0.028, 0.24], "600 K": [0.00016, 0.0016, 0.016, 0.14], "900 K": [0.00012, 0.0012, 0.012, 0.11]}}, "fermi_level_below_the_valence_band_top_eV": {"300 K": [-0.19, -0.13, -0.07, -0.01], "600 K": [-0.41, -0.29, -0.17, -0.04], "900 K": [-0.63, -0.46, -0.28, -0.08]}, "conductivity_mass_in_electron_masses": {"300 K": [48, 48, 49, 58], "600 K": [88, 88, 89, 110], "900 K": [120, 120, 120, 140]}, "seebeck_mass_in_electron_masses": {"300 K": [6.8, 6.7, 6.6, 5.0], "600 K": [3.5, 3.5, 3.4, 2.6], "900 K": [2.9, 2.9, 2.8, 2.5]}, "highest_power_factor_over_relaxation_time_1e10_W_per_m_K2_s": {"300 K": 1.0, "600 K": 0.59, "900 K": 0.61}, "doping_at_that_power_factor_per_cm3": {"300 K": 5e+20, "600 K": 5e+20, "900 K": 7e+20}, "seebeck_coefficient_at_that_power_factor_microvolt_per_K": {"300 K": 201, "600 K": 208, "900 K": 200}, "gap_of_these_bands_eV": 4.53}, "structure": {"cell": {"a": 8.119, "b": 10.752, "c": 12.002, "beta": 131.05}, "sites": [["Sr", "4e", 0.2035, 0.1532, 0.1994], ["Sr", "4e", 0.2208, 0.6089, 0.2256], ["Ga", "4e", 0.1683, 0.1144, 0.905], ["Ga", "4e", 0.2585, 0.6142, 0.9296], ["Ga", "4e", 0.3486, 0.1371, 0.5677], ["Ga", "4e", 0.4025, 0.6348, 0.593], ["O", "4e", 0.0829, 0.5353, 0.7498], ["O", "4e", 0.1056, 0.2413, 0.4542], ["O", "4e", 0.1852, 0.7164, 0.4163], ["O", "4e", 0.2449, 0.5197, 0.0524], ["O", "4e", 0.3165, 0.0266, 0.0794], ["O", "4e", 0.3144, 0.1165, 0.8355], ["O", "4e", 0.4524, 0.135, 0.472], ["O", "4e", 0.4637, 0.7176, 0.7516]], "relaxed_in": "r²SCAN", "starting_structure": "a calculated one from the Materials Project"}, "ground_state": {"method": "r²SCAN", "program": "dft", "energy_above_hull_meV_per_atom": 0, "magnetic_order": "none"}, "notes_on_the_results": {"notes": ["The holes are so heavy that they may hop rather than move in bands, which the calculation assumes.", "The bands are r²SCAN's, corrected by a fit to HSE06's own levels at 34 k-points. Near the edges the fit misses a point that is left out of it by about 2 meV, on average.", "The bands have a gap of 4.53 eV, against a gap of 3.42 eV in r²SCAN with spin–orbit coupling.", "Within 0.3 eV of their top, the valence bands have maxima at Γ (one valley) and at the zone-boundary point k = (0.5, 0.5, 0) (one valley, 0.01 eV lower). Here k is in the reciprocal axes of the conventional cell. Valleys with a barrier of under 15 meV between them count as one. Where two bands cross, the interpolation can make the crossing look like a valley.", "The sums count the calculated bands' states within 1.2 eV of the band edges, with BoltzTraP2's limit on the Fermi function's argument (fd._FD_XMAX) set to 60. For the second set, our script finds the mean squared velocity at each energy in bins of 0.005 meV, on up to eight randomly shifted k-meshes.", "BoltzTraP2 interpolated the bands from 296 k-points that symmetry leaves distinct, and misses further points near the edges by about 1 meV. The crystal's lattice planes lie up to 10.8 Å apart, so each k-point near a band edge was put on a line of 12 across the zone, at right angles to those planes. As a check, the sums were repeated with lines of half as many, and with a Fourier series that is smoother from one line to the next, each time with other random shifts. That changes the given tables of Seebeck coefficients and conductivities by 2% or less, with a coefficient's size taken as at least 86 μV/K and at most 500."]}, "run_times": {"this_property": ["r²SCAN+SOC single point with band energies, 7 runs (56 atoms, 16 k-points): from 60 s (bands at 4 k-points) to 2.7 min (bands at 23 k-points) on 16 vCPUs, summing to 12 min.", "Gaussian-process model of a hybrid's correction to the bands, 3 runs: 1 to 2 s each on 4 vCPUs (Intel Xeon), summing to 5 s.", "HSE06+SOC single point with band energies, 5 runs (56 atoms, 4 k-points, bands at 6 k-points, light settings): 4.0 to 8.3 min each on 32 vCPUs, summing to 29 min.", "r²SCAN+SOC single point with band energies, 6 runs (56 atoms, 16 k-points): from 2.5 min (bands at 34 k-points) to 9.7 min (bands at 33 k-points) on 16 vCPUs (Intel Xeon), summing to 29 min.", "BoltzTraP2, band interpolation and Boltzmann transport, 3 runs (56 atoms, 36 bands): from 19 s (227 irreducible k-points) to 25 s (296 irreducible k-points) on 4 vCPUs (AMD EPYC), summing to 63 s.", "BoltzTraP2, band interpolation and search for valleys (56 atoms, 36 bands, 100 irreducible k-points): 2 s on 4 vCPUs (AMD EPYC).", "Together these used 27 vCPU-hours."]}}